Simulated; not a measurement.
{"film": "amorphous In–Ga oxide (In:Ga = 1:1)", "defect": "an oxygen vacancy", "series": "Oxygen vacancies in amorphous In–Ga oxide (In:Ga = 1:1), from site to site", "method": "Plane-wave PAW DFT in our DFT code, at the one k-point (¼, ¼, ¼) and at the film's own fixed lattice. r²SCAN found the structures, with the middle of a smooth cutoff at 330 eV in the searches and then at 540 eV. HSE06, DD-PBE0 and HISS are single points at those structures, at 510 eV. DD-PBE0 has 1/ε∞ = 0.275 of exact exchange, by the film's calculated ε∞, and HISS is a double range-separated hybrid. An even number of electrons was relaxed without spin, and then tested for a lower magnetic state in r²SCAN, but in the hybrids only at saddles with a narrow gap. \"HSE06, relaxed\" is no single point, but has each structure converged again in HSE06. At each charge DFT relaxed starting structures about the site, and for a full shell that stayed there a learned potential proposed more. The lowest form at the site was taken, which needn't be the lowest in the cell. Where hops were searched, it then settled, step by step, into any lower minimum that it reaches with its electrons kept, either over less than 0.2 eV or, if that minimum is no hop away, by a way no higher than its lowest hop. Values are for the settled form unless they say otherwise. A vacancy lies at that O site of the perfect film which is left over when all O are matched to those by the least movement, so it can move while trapped electrons stay on some of the same metals. An ionised one often settles at another site, and its main level then includes that move. Annealing, which wasn't done, would let an ionised one find lower sites and the glass close up further about it, and so raise its levels. A formation energy has the Fermi level at the conduction edge, counts O from ½O₂ and H from ½H₂ at rest, and has Kumagai and Oba's correction for a charge's images. A level (q/q′) is the Fermi level at which those charges tie. Levels are counted from the same method's conduction edge in the perfect cell, with its atoms at rest, so a negative one is in the gap and a positive one in the band. That edge is at Γ, from a 2×2×2 mesh. Electrons that spread over more than a quarter of the atoms are the band's, and give no value. Atoms' shares and charges, lengths and harmonic wavenumbers are r²SCAN's. A free energy adds the ideal gas and three modes for each atom that comes or goes, and no other change in the film's vibrations or edges. To see whether the glass itself had relaxed, each full shell's form was undone, with any missing O put back in the best of up to 25 holes. A form one hop away wasn't, and may include such a gain. It's the end of one of the lowest few hops, and others may end lower. In, Ga and Zn count as bonded to O within 2.65, 2.35 and 2.5 Å, and to H within 2.45, 2.2 and 2.25. A bond to O is broken or made if it passes that by 0.15 Å on both sides. Coordinates are in Å from the O, the vacant site, the H or the middle of two H.", "film's_making": "The film is modelled by 8 cubic, periodic and stoichiometric cells of 180 atoms, with no surface and no hydrogen of their own. A learned potential cooled each from a melt, at 10 K/ps from 1,900 to 700 K, at no pressure. r²SCAN relaxed the cells to zero pressure, though a cube keeps a shear stress of about 1 GPa, and aged them: it put a vacancy (neutral, and +2) or a proton at each O, or a hydride beside each metal atom, relaxed, undid that and relaxed again, and kept any form that was over 0.04 eV lower with no O–O or metal–metal bond. A wider search can still find lower ones. A sputtered or ALD film isn't made so, and its structure may differ.", "known_errors": "At 34 sites r²SCAN's search was repeated with twice the effort and another seed. Of their 60 forms, 49 kept their energy within 0.05 eV. Seven came out lower, by up to 0.4 eV (about 30% of r²SCAN's gap), and four higher, by up to 0.75. Forms in five compositions were relaxed again in cells eight times as large, in r²SCAN at the lower cutoff and with no new search. Some bare vacancies then gave their electrons to the band, and fell by 0.4 to 1.5 eV (30% of r²SCAN's gap or more), so the small cell can hold forms that a film wouldn't. They were all three neutral ones whose filled level lay within 0.3 eV of the conduction edge, three of 13 from there to 0.7, and seven of nine at +1 within 0.6, but none of 13 deeper forms. With electrons kept at the defect, 39 levels moved by 0.05 eV (root mean square; 4% of that gap), and 81 formation energies by 0.06, but 20 others, in which more than five atoms move over 0.5 Å, by 0.18 (15%). At the same structures, 16 r²SCAN levels differed in VASP by 0.04 eV, and 40 formation energies by 0.07 (root mean squares; 3 and 5% of the gap). From each method's conduction edge, 29 levels lay on average 0.57 eV higher in r²SCAN than in the RPA with G₀W₀'s edge, and 0.40 higher in HSE06 (19 and 14% of G₀W₀'s gap). DD-PBE0's and HISS's differed from the RPA's by 2 and 5% of it (root mean squares), though their gaps are 17% wider. Where the ionised vacancy barely stays at its site, how far it settles depends on the search. ", "lab_check": "We found no measured thermodynamic level or formation energy of this defect in an amorphous film, so those and their trends with composition are unchecked. In crystalline ZnO, each method makes the vacancy deep, with no stable +1 charge, as is observed. Its filled level's depth there was 32% (1.0 eV) less than its absorption peak's energy in HSE06, which misses our bar of 0.8 eV, and 9 to 11% less in DD-PBE0 and HISS. With no bar set, 53 neutral vacancies' filled levels in amorphous InGaZnO₄ were compared with the mean optical depths of states in two sorts of transistor, which were put down to vacancies only by comparison with DFT. On average HSE06's were 17 and 31% too shallow, DD-PBE0's 36 and 13% too deep, and HISS's within 15%. HSE06's gap of amorphous InGaZnO₄ is 21% under measured ones, and DD-PBE0's and HISS's are 8 to 9% over.", "cell": {"atoms": "In36 Ga36 O108", "side_Å": 13.21, "film's_density_g/cm³": 6.02}, "site": "cell 5, site 122 (In2Ga2), an O that was chosen at random, apart from its cell's others", "that_O_in_the_perfect_film": {"its_metals_(and_how_many_O_each_has)": "Ga at 1.98 Å (5 O), Ga at 2.04 Å (5 O), In at 2.16 Å (5 O), In at 2.54 Å (5 O)", "Bader_charge_e": -1.31, "electron's_potential_energy_over_the_mean_at_O_eV": -0.16, "atoms_within_3.5_Å_xyz": "O 0.00 0.00 0.00; Ga 0.22 -1.17 -1.58; Ga -1.18 1.40 -0.90; In 1.94 0.47 0.80; In -1.78 0.11 1.81; O -1.07 -0.03 -2.31; O 0.76 -2.75 -0.50; O -0.48 2.89 0.08; O -2.58 1.34 0.38; O 1.85 -0.63 -2.32; O 2.39 1.79 -0.79; O -0.56 1.54 2.64; O -1.45 -1.84 2.23; O 1.83 -0.24 2.87; O 3.19 -1.26 0.39; In -0.83 -3.24 0.86"}, "cell's_gap_eV": {"r²SCAN": 1.53, "HSE06": 2.55, "DD-PBE0": 3.49, "HISS": 3.51, "HSE06, relaxed": 2.64}, "calculated_static_permittivity_in_the_correction": 12.9, "charges": [{"charge": "+2", "starting_structures": "28, of which 16 went to another place or bonding", "has_settled_at_another_O_site": {"its_metals_(and_how_many_O_each_has)": "Ga at 1.89 Å (4 O), Ga at 1.91 Å (5 O), Ga at 2.01 Å (5 O)", "Bader_charge_e": -1.32, "electron's_potential_energy_over_the_mean_at_O_eV": -0.03}, "from_the_chosen_site_Å": 3.88, "film's_change": {"furthest_move": "O by 2.91 Å", "move_over_0.5_Å": "4 O, 1 Ga and 2 In", "bonds_broken": "4 In–O and 3 Ga–O", "bonds_made": "4 In–O and 5 Ga–O"}, "atoms_within_3.5_Å_xyz": "O 0.55 -0.06 1.47; Ga 0.59 1.76 1.12; Ga 1.70 -1.23 0.60; O -2.37 0.31 -0.96; Ga -2.57 -0.87 0.49; O -0.84 2.62 0.41; Ga -1.67 2.06 -1.10; O 2.84 -0.69 -0.80; O 1.14 -2.85 0.08; O 2.12 2.25 0.22; O -1.79 -2.58 0.60; O -2.40 -0.09 2.16; O -0.53 2.25 -2.56; O 0.26 -0.59 -3.42; Ga -0.50 -3.41 -0.50; In -0.64 -0.45 3.40", "formation_energy_eV": {"r²SCAN": 2.38, "HSE06": 2.53, "DD-PBE0": 3.36, "HISS": 3.54, "HSE06, relaxed": 2.57}, "of_which_the_images'_correction_in_r²SCAN_eV": 0.34, "formation_energy_at_the_chosen_site,_before_it_settles_eV": {"r²SCAN": 4.12, "HSE06": 4.31, "DD-PBE0": 5.15, "HISS": 5.41, "HSE06, relaxed": 4.38}}, {"charge": "+1", "starting_structures": "4, of which 4 gave electrons to the conduction band", "no_form": "r²SCAN found none here, and the hybrids weren't tried."}, {"charge": "0", "starting_structures": "35, of which 1 gave electrons to the conduction band", "trapped_electrons": {"of_the_highest_filled_level": "In with 4 O has 29% (and gains 0.79 e), Ga with 4 O has 9% (and gains 0.23 e)", "closest_of_those_metals": "In–Ga at 3.19 Å, against 3.37 in the perfect film"}, "film's_change": {"furthest_move": "O by 0.69 Å", "move_over_0.5_Å": "2 O", "bonds_broken": "2 In–O and 1 Ga–O"}, "atoms_within_3.5_Å_xyz": "In 1.76 0.43 0.74; Ga 0.36 -1.21 -1.61; O -1.02 -0.02 -2.10; Ga -1.41 1.56 -1.06; In -2.14 0.27 1.89; O 0.79 -2.72 -0.45; O -0.47 2.86 -0.12; O -0.64 1.53 2.53; O -2.68 1.42 0.28; O 1.90 -0.59 -2.40; O -1.56 -1.68 2.13; O 2.47 1.83 -0.79; In -0.84 -3.17 0.92", "trapped_electrons'_Kohn–Sham_level_eV": {"r²SCAN": -0.4, "HSE06": -0.82, "DD-PBE0": -1.6, "HISS": -1.18, "HSE06, relaxed": -0.99}, "formation_energy_eV": {"r²SCAN": 4.23, "HSE06": 4.12, "DD-PBE0": 4.23, "HISS": 4.83, "HSE06, relaxed": 4.08}, "a_lower_form_one_hop_away": {"hop": "the vacancy moves", "barrier_in_r²SCAN_eV": 1.32, "formation_energy_eV": {"r²SCAN": 3.53, "HSE06": 3.32, "DD-PBE0": 3.37, "HISS": 3.72, "HSE06, relaxed": 3.31}}}], "level_(+2/0)_from_the_conduction_edge_eV": {"r²SCAN": 0.92, "HSE06": 0.8, "DD-PBE0": 0.43, "HISS": 0.65, "HSE06, relaxed": 0.76}, "that_level_with_the_lower_forms_one_hop_away_eV": {"r²SCAN": 0.57, "HSE06": 0.4, "DD-PBE0": 0.0, "HISS": 0.09, "HSE06, relaxed": 0.37}, "stable_charge_at_the_conduction_edge,_before_any_hop": {"r²SCAN": "+2", "HSE06": "+2", "DD-PBE0": "+2", "HISS": "+2", "HSE06, relaxed": "+2"}, "those_methods_agree_on_it": true, "levels_with_every_charge_at_the_chosen_site_eV": {"(+2/0)": {"r²SCAN": 0.05, "HSE06": -0.09, "DD-PBE0": -0.46, "HISS": -0.29, "HSE06, relaxed": -0.15}}, "notes": ["At charge 0, r²SCAN's search found a way under 0.2 eV high on which it gives electrons to the conduction band."], "note_on_the_runs": "A run of rough relaxations has up to four, with the time of all and the steps of the longest.", "run_times": ["rough r²SCAN relaxations of a search, in our DFT code, 29 runs (179 to 180 atoms): 52 to 703 s each on 8 vCPUs (AMD EPYC, Intel Xeon).", "relaxations with a learned potential, and not DFT, 2 runs (179 atoms): 5 to 6 s each on one shared H100.", "r²SCAN relaxation and single point, in our DFT code, 5 runs (179 to 180 atoms): 182 to 322 s each on 8 vCPUs (AMD EPYC, Intel Xeon).", "single points in HSE06, DD-PBE0, HISS, with the search for lower states, in our DFT code, 4 runs (179 to 180 atoms): 39 to 43 s each on one H200.", "HSE06 relaxation and single point, in our DFT code, 4 runs (179 to 180 atoms): 21 to 33 s each on one H200.", "rough r²SCAN relaxations of a search, in our DFT code (179 atoms): 1,120 s on 4 vCPUs (Intel Xeon).", "the molecule O₂ in each method, in our DFT code (2 atoms): 256 s on 8 vCPUs (AMD EPYC).", "r²SCAN force constants by finite differences, in our DFT code (180 atoms): 284 s on 8 vCPUs (AMD EPYC).", "single points in r²SCAN, HSE06, DD-PBE0, HISS, with the search for lower states, in our DFT code (180 atoms): 144 s on one H200.", "single points in HSE06, with the search for lower states, in our DFT code (180 atoms): 40 s on one H200."]}